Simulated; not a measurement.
{"formula": "MnFe2AlC", "space_group": "C2/m", "property": "magnetic ground state among collinear orders", "method": {"name": "r²SCAN", "program": "dft", "known_error": "On metals of V to Ni other than oxides and halides in our tests, it told rightly whether a magnet has a net moment or is an antiferromagnet in 82 of 96, made strong magnets' net moments 14% too large on average, and gave moments to 13 of 22 that have no magnetic order. Its competing phases and elements may have used one too. Put on one zero, their energies agreed within 0.13 meV per atom in nine of ten, but about one magnetic run in fifty ended in another state."}, "notes": ["The moments are spins alone, and a site's is that within a sphere whose radius is about 0.4 of its atom's shortest bond.", "r²SCAN puts the magnetic metals Cr, Fe and Co too low in energy beside many of their compounds, so one that has been made can seem unstable, most of all where that element is among its competing phases.", "r²SCAN can give a metal moments that are too large, or that the real one lacks, and can choose the wrong order."], "caution": "Some of these results are doubtful; see the notes after them.", "structure": {"cell": {"a": 5.59, "b": 5.281, "c": 3.909, "beta": 92.58}, "sites": [["Mn", "2a", 0, 0, 0], ["Fe", "4f", 0.25, 0.25, 0.5], ["Al", "2b", 0, 0.5, 0], ["C", "2c", 0, 0, 0.5]], "relaxed_in": "r²SCAN", "starting_structure": "a calculated one from the Open Quantum Materials Database"}, "values": {"magnetic_order": "antiferromagnetic", "kind_of_order_is_decided_in_this_method": true, "net_moment_μB_per_formula_unit": 0.0, "site_moments_μB": {"Mn": [2.61, -2.61], "Fe": [2.27, -2.27]}, "list_of_orders": [{"order": "the ground state's order (spins opposed in half of the Fe–Fe pairs at 2.67 Å, half of the Fe–Mn pairs at 2.75 Å and all of the Mn–Mn pairs at 3.99 Å)", "energy_meV_per_magnetic_atom": -35}, {"order": "parallel spins", "energy_meV_per_magnetic_atom": 0}, {"order": "spins opposed in half of the Fe–Fe pairs at 2.67 Å, half of the Fe–Mn pairs at 2.75 Å and none of the Mn–Mn pairs at 3.99 Å", "energy_meV_per_magnetic_atom": 32}, {"order": "spins opposed in all of the Fe–Fe pairs at 2.67 Å, half of the Fe–Mn pairs at 2.75 Å and none of the Mn–Mn pairs at 3.99 Å", "energy_meV_per_magnetic_atom": 49}, {"order": "Fe opposed to Mn (spins opposed in none of the Fe–Fe pairs at 2.67 Å, all of the Fe–Mn pairs at 2.75 Å and none of the Mn–Mn pairs at 3.99 Å)", "energy_meV_per_magnetic_atom": 73}]}, "ground_state": {"method": "r²SCAN", "program": "dft", "energy_above_hull_meV_per_atom": 77}, "notes_on_the_results": {"notes": ["By their coarse meshes of k-points, the list's energies can be several meV off.", "The crystal's relaxation began in space group P4/mmm with 5 atoms in the primitive cell, and didn't keep that symmetry.", "Spins are parallel out to 2.70 Å, and opposed in all of the Fe–Mn pairs at 2.79 Å and in all of the Fe–Fe pairs at 2.80 Å.", "This is the lowest state found from 15 collinear starts. The list's distances and energies, per Mn or Fe atom, are from rougher runs with fewer k-points, on the structure relaxed from parallel spins. With the two compared states relaxed and with the full k-points, this state lies 76 meV per Mn or Fe atom below parallel spins. The list leaves out further states, from +33 up.", "This order ends lower than in the list, after a relaxation that strains the crystal by up to 5.1%."]}}